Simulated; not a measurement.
{"series": "Capture at the levels of As_Si–N_C in 4H-SiC", "what_changes": "the charge", "about": "These values are gathered from the members' own records, and the series may have further members that aren't given here. A pair of members is compared in the methods that have both. The methods disagree on it if two put it in opposite orders, each by more than any stated margin, and it's otherwise too close to tell if one is within that margin. Signs are counted likewise. A percentage is null where the mean size is within the margin. Agreement between methods doesn't show that they're right.", "quantities": [{"quantity": "the level above the valence band, in eV", "methods_and_checks": ["DFT, in supercells of 120 to 224 sites, with the screened hybrid HSE06, r²SCAN with 1/ε∞ of exact exchange (DD-r²SCAN), the middle-range hybrid HISS and plain r²SCAN. Each has its own band edges and its own curves, along the line between the two charges' minima. A small v is a vacancy. HSE06's levels passed their lab check, missing 55 measured ones, mostly in Si, Ge and GaN, by 0.13 eV on average (10% of the gap), while HISS's and r²SCAN's failed it. HSE06's differences within a host missed by 0.14 eV, nearly their own mean size, its only three in oxides were about 0.4 eV too shallow, and no gate oxide or silicon nitride was checked."], "members": [{"member": "(+2/+1)", "note": "It lies on the hexagonal site of C and the quasi-cubic site of Si. +1 is never the stable charge. Its own record has further notes.", "HSE06": 1.83, "DD-r²SCAN": 1.87, "HISS": 2.14, "r²SCAN": 1.33}, {"member": "(+1/0)", "note": "It lies on the hexagonal site of C and the quasi-cubic site of Si. +1 is never the stable charge.", "HSE06": 1.83, "DD-r²SCAN": 2.01, "HISS": 2.13, "r²SCAN": 1.48}], "agreement": {"margin": 0.03, "all methods": {"on_each_member's_sign": {"disagree": 0}, "on_each_pair's_order": {"agree": 0, "disagree": 0}}, "DD-r²SCAN against HSE06": {"on_each_member's_sign": {"disagree": 0}, "on_each_pair's_order": {"agree": 0, "disagree": 0}, "mean_difference": 0.11, "mean_absolute_difference_as_percent_of_the_mean_size": 6.0, "mean_absolute_difference_in_changes_between_members_as_percent_of_their_mean_size": null}, "HISS against HSE06": {"on_each_member's_sign": {"disagree": 0}, "on_each_pair's_order": {"agree": 0, "disagree": 0}, "mean_difference": 0.305, "mean_absolute_difference_as_percent_of_the_mean_size": 16.7, "mean_absolute_difference_in_changes_between_members_as_percent_of_their_mean_size": null}, "r²SCAN against HSE06": {"on_each_member's_sign": {"disagree": 0}, "on_each_pair's_order": {"agree": 0, "disagree": 0}, "mean_difference": -0.425, "mean_absolute_difference_as_percent_of_the_mean_size": 23.2, "mean_absolute_difference_in_changes_between_members_as_percent_of_their_mean_size": null}}}, {"quantity": "the mean of the two charges' relaxation energies, in eV", "methods_and_checks": ["DFT, in supercells of 120 to 224 sites, with the screened hybrid HSE06, r²SCAN with 1/ε∞ of exact exchange (DD-r²SCAN), the middle-range hybrid HISS and plain r²SCAN. Each has its own band edges and its own curves, along the line between the two charges' minima. A small v is a vacancy. These missed their lab check: 20 in HSE06, mostly in GaN, were too large by 0.17 eV on average (53% of their mean), as an offset and not a factor, though changes within a host were good to 28%."], "members": [{"member": "(+2/+1)", "note": "It lies on the hexagonal site of C and the quasi-cubic site of Si. +1 is never the stable charge. Its own record has further notes. HSE06's and r²SCAN's rest on an extended curve.", "HSE06": 1.01, "DD-r²SCAN": 1.05, "HISS": 1.17, "r²SCAN": 0.94}, {"member": "(+1/0)", "note": "It lies on the hexagonal site of C and the quasi-cubic site of Si. +1 is never the stable charge.", "HSE06": 0.67, "DD-r²SCAN": 0.68, "HISS": 0.73, "r²SCAN": 0.62}], "agreement": {"margin": 0.03, "all methods": {"on_each_member's_sign": {"disagree": 0}, "on_each_pair's_order": {"disagree": 0}}, "DD-r²SCAN against HSE06": {"on_each_member's_sign": {"disagree": 0}, "on_each_pair's_order": {"disagree": 0}, "mean_difference": 0.025, "mean_absolute_difference_as_percent_of_the_mean_size": 3.0, "mean_absolute_difference_in_changes_between_members_as_percent_of_their_mean_size": 8.8}, "HISS against HSE06": {"on_each_member's_sign": {"disagree": 0}, "on_each_pair's_order": {"disagree": 0}, "mean_difference": 0.11, "mean_absolute_difference_as_percent_of_the_mean_size": 13.1, "mean_absolute_difference_in_changes_between_members_as_percent_of_their_mean_size": 29.4}, "r²SCAN against HSE06": {"on_each_member's_sign": {"disagree": 0}, "on_each_pair's_order": {"disagree": 0}, "mean_difference": -0.06, "mean_absolute_difference_as_percent_of_the_mean_size": 7.1, "mean_absolute_difference_in_changes_between_members_as_percent_of_their_mean_size": 5.9}}}, {"quantity": "the classical barrier to capturing an electron, in eV, where the level is in the gap and the curves give one under 2.5", "methods_and_checks": ["DFT, in supercells of 120 to 224 sites, with the screened hybrid HSE06, r²SCAN with 1/ε∞ of exact exchange (DD-r²SCAN), the middle-range hybrid HISS and plain r²SCAN. Each has its own band edges and its own curves, along the line between the two charges' minima. A small v is a vacancy. These missed their lab check: half of 16 in HSE06 were 0.12 to 2.3 eV where the measured activation energy is under 0.09, so a high one doesn't show that the real capture is slow."], "members": [{"member": "(+2/+1)", "note": "It lies on the hexagonal site of C and the quasi-cubic site of Si. +1 is never the stable charge. Its own record has further notes. HSE06's and r²SCAN's rest on an extended curve.", "HSE06": 0.06, "r²SCAN": 0.06}, {"member": "(+1/0)", "note": "It lies on the hexagonal site of C and the quasi-cubic site of Si. +1 is never the stable charge. HSE06's rests on an extended curve."}]}, {"quantity": "the classical barrier to capturing a hole, in eV, where the level is in the gap and the curves give one under 2.5", "methods_and_checks": ["DFT, in supercells of 120 to 224 sites, with the screened hybrid HSE06, r²SCAN with 1/ε∞ of exact exchange (DD-r²SCAN), the middle-range hybrid HISS and plain r²SCAN. Each has its own band edges and its own curves, along the line between the two charges' minima. A small v is a vacancy. These missed their lab check: half of 16 in HSE06 were 0.12 to 2.3 eV where the measured activation energy is under 0.09, so a high one doesn't show that the real capture is slow."], "members": [{"member": "(+2/+1)", "note": "It lies on the hexagonal site of C and the quasi-cubic site of Si. +1 is never the stable charge. Its own record has further notes.", "r²SCAN": 0.05}, {"member": "(+1/0)", "note": "It lies on the hexagonal site of C and the quasi-cubic site of Si. +1 is never the stable charge."}]}]}